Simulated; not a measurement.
{"formula": "Na2PtRh2O6", "space_group": "C2/m", "property": "relaxed structure and formation energy", "method": {"name": "r²SCAN", "program": "dft", "known_error": "On oxides and halides in our tests, it missed measured formation enthalpies by 0.07 eV per atom and volumes by 1% on average. Its competing phases and elements may have used any of our builds. Put on one zero, their energies agreed within 0.13 meV per atom in nine of ten, but about one magnetic run in fifty ended in another state."}, "notes": ["A learned potential took the relaxation's first steps, and DFT finished it. No distortion of lower symmetry was looked for, except any that an order of spins or orbitals brings, so the crystal may be unstable against one.", "The values with spin–orbit coupling rest on a further run, with no atom moved. All the others leave it out.", "The hull is built from a list of measured and predicted phases of these elements, in the same method. Most of those were relaxed by a learned potential and then loosely by DFT, which in a few left the potential's cell as it was.", "In our tests the cohesive energies of 22 transition metals missed by 0.4 eV per atom on average, and a compound carries its elements' errors in proportion.", "A label such as O1 counts that element's sites, in the structure's order.", "The formation energy is relative to bcc Na, fcc Pt, fcc Rh and O₂ molecules.", "Our list of phases has no other structure of this formula, so none was compared.", "In our tests on compounds of Rh, Ir, Pd, Pt or Au with oxygen or a halogen, the gap in r²SCAN was typically 30 to 50% narrower than HSE06's, which may itself be too wide."], "structure": {"cell": {"a": 5.359, "b": 9.275, "c": 5.56, "beta": 109.2}, "sites": [["Na", "4g", 0, 0.1689, 0], ["Pt", "2c", 0, 0, 0.5], ["Rh", "4h", 0, 0.3342, 0.5], ["O", "4i", 0.2618, 0, 0.3055], ["O", "8j", 0.2291, 0.167, 0.6918]], "relaxed_in": "r²SCAN", "before_relaxation": {"source": "a calculated one from the Alexandria database", "space_group": "C2/m", "cell": {"a": 5.447, "b": 9.437, "c": 5.649, "beta": 109.21}, "sites": [["Na", "4g", 0, 0.1685, 0], ["Pt", "2c", 0, 0, 0.5], ["Rh", "4h", 0, 0.3342, 0.5], ["O", "4i", 0.2634, 0, 0.3081], ["O", "8j", 0.2285, 0.1673, 0.6893]]}}, "values": {"formation_energy_eV_per_atom": -1.173, "energy_above_hull_meV_per_atom": 19, "cohesive_energy_eV_per_atom": 4.42, "band_gap_eV": 1.58, "gap_is_direct": false, "least_direct_gap_eV": 1.75, "density_g_per_cm3": 6.91, "volume_Å3_per_atom": 11.86, "magnetic_order": "none", "formation_energy_with_spin_orbit_eV_per_atom": -1.182, "band_gap_with_spin_orbit_eV": 1.61, "least_direct_gap_with_spin_orbit_eV": 1.77, "dimensions_of_bonding": 3, "is_polar": false, "nearest_neighbours_Å": {"Pt–O": 2.03, "Rh–O": 2.05, "Na–O": 2.39}, "neighbours": {"Na": "6 O (2 at 2.39, 2 at 2.40 and 2 at 2.41 Å) [NaO₆ octahedron, angles 79 to 101°]", "Pt": "6 O (2 at 2.03 and 4 at 2.04 Å) [PtO₆ octahedron, angles 82 to 98°]", "Rh": "6 O (2 at 2.05 and 4 at 2.06 Å) [RhO₆ octahedron, angles 81 to 99°]", "O1": "1 Pt at 2.03 Å, 2 Rh at 2.06 Å and 2 Na at 2.40 Å", "O2": "1 Pt at 2.04 Å, 2 Rh at 2.05 and 2.06 Å and 2 Na at 2.39 and 2.41 Å"}, "shortest_distances_of_other_pairs_Å": {"Na–Na": 3.07, "Rh–Rh": 3.07, "Pt–Rh": 3.09, "Na–Rh": 3.16, "Na–Pt": 3.19}, "lowest_mixture_of_other_formulas": [{"formula": "NaRh2O4", "space_group": "Pnma", "share_of_atoms": 0.636, "formation_energy_eV_per_atom": -1.208, "structure_is_from": "the Materials Project"}, {"formula": "Na2PtO3", "space_group": "Fddd", "share_of_atoms": 0.218, "formation_energy_eV_per_atom": -1.335, "structure_is_from": "the Materials Project"}, {"formula": "NaPt3O4", "space_group": "Pm-3n", "share_of_atoms": 0.145, "formation_energy_eV_per_atom": -0.91, "structure_is_from": "the Materials Project"}], "energy_above_that_mixture_meV_per_atom": 19}, "notes_on_the_results": {"notes": ["Through its 6 O, Na shares edges with 3 Na, 2 Pt and 4 Rh, and corners with 2 Pt and 4 Rh. Through its 6 O, Pt shares edges with 4 Na and 6 Rh, and corners with 4 Na. Through its 6 O, Rh shares edges with 4 Na, 3 Pt and 3 Rh, and corners with 4 Na.", "No moments survive from a start with parallel spins.", "The band gap is indirect, from a point near k = (0.29, 0.04, −0.53) to a point near k = (0.25, 1, 0.27). The least direct gap lies at a point near k = (0.21, 0.82, 0.27). Here k is in the reciprocal axes of the conventional cell."]}, "run_times": {"relaxation_and_ground_state": ["The learned potential PET-MAD, first guess at the structure, which DFT may not use (11 atoms): 13 s on 4 vCPUs (AMD EPYC).", "r²SCAN single point, 3 runs (11 atoms): from 8 s (60 k-points) to 28 s (84 k-points, spin-polarised) on 4 vCPUs (Intel Xeon), summing to 58 s.", "r²SCAN relaxation (11 atoms, 84 k-points, 5 steps): 15 s on 4 vCPUs (Intel Xeon).", "r²SCAN single point with band energies (11 atoms, 84 k-points, bands at 152 k-points): 4 s on 16 vCPUs (AMD EPYC).", "r²SCAN single point with band energies, 2 runs (11 atoms, 84 k-points): 12 s (bands at 34 k-points) and 16 s (bands at 46 k-points) on 4 vCPUs (Intel Xeon).", "r²SCAN+SOC single point with band energies (11 atoms, 60 k-points, bands at 15 k-points): 11 s on 16 vCPUs (Intel Xeon).", "Together these used 12 vCPU-minutes."]}}